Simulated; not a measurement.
{"formula": "Ni12Pd2Si7", "space_group": "P-6", "property": "Bader charges", "method": {"name": "r²SCAN, with Bader's analysis of the density", "program": "our DFT code", "known_error": "In our tests on over 100 crystals, our DFT code's and VASP's mean charges of an element differed by 0.01 e in the median, and by about 0.3 e at most, in perchlorates, where our DFT code's match a calculation with all the electrons."}, "notes": ["Sites are numbered by element in the order of the structure's list, and are given only where an element's atoms differ by 0.05 e or more.", "A Bader charge is not an oxidation state: in a salt it's usually smaller, and in an alloy it also counts how the atoms share the space.", "Our own script averages the atoms' charges, and gives any maximum of the density on a bond between two like atoms of a non-metal or metalloid to those atoms.", "Electrons between the atoms, as in an electride, count as an atom's unless the density has a maximum there."], "structure": {"cell": {"a": 9.829, "c": 2.826}, "sites": [["Ni", "3j", 0.1153, 0.4076, 0], ["Ni", "3j", 0.4073, 0.2401, 0], ["Ni", "3k", 0.049, 0.7879, 0.5], ["Ni", "3k", 0.5165, 0.0997, 0.5], ["Pd", "1a", 0, 0, 0], ["Pd", "1d", "1/3", "2/3", 0.5], ["Si", "1e", "2/3", "1/3", 0], ["Si", "3j", 0.0873, 0.6239, 0], ["Si", "3k", 0.2447, 0.0423, 0.5]], "relaxed_in": "r²SCAN", "starting_structure": "a calculated one from the Alexandria database"}, "values": {"mean_charges_e": {"Ni": -0.24, "Pd": -0.31, "Si": 0.51}, "charges_of_unlike_sites_e": {"Ni1": -0.26, "Ni2": -0.34, "Ni3": -0.28, "Ni4": -0.09, "Si1": 0.46, "Si2": 0.48, "Si3": 0.55}, "mean_basin_volumes_Å3": {"Ni": 11.0, "Pd": 15.1, "Si": 10.6}}, "ground_state": {"method": "r²SCAN", "program": "our DFT code", "energy_above_hull_meV_per_atom": 47, "magnetic_order": "none"}, "run_times": {"this_property": ["Our DFT code, r²SCAN single point with Bader charges (21 atoms, 425 k-points): 67 s on 16 vCPUs (Intel Xeon)."]}}